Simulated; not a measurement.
{"formula": "CoPd2Pt2", "space_group": "I4/mmm", "property": "surface energy and work function", "of": {"face": "(0 0 1)", "termination": "Pd, with Pt at 2.06 Å beneath it as cut"}, "method": {"name": "r²SCAN on a slab", "program": "dft", "known_error": "In our r²SCAN tests on four faces of Fe and Ni, work functions were 0.25 to 1.0 eV too low, and Fe's mean surface energy matched measurement; other magnets' are untested."}, "notes": ["The slab was started in the crystal's magnetic order, and no other was tried at the face.", "The surface stress is rough: in our test on one face of a metal, it went from 0.8 to 1.9 N/m with the mesh and the thickness.", "The moments are sizes, for each element's outermost atoms, however deep those lie. Each is within a sphere whose radius is about 0.4 of its atom's shortest bond, so a change in that bond at the face changes the value by that alone.", "The cut breaks 54.2 Pd–Pd (2.80 Å) bonds per nm², for the two new faces together.", "The slab is bare and stoichiometric. A learned potential (PET-OMat) chose its cut and starting positions, from which r²SCAN relaxed it. A reconstruction may have been missed, and no other thickness was tried.", "The values leave out spin–orbit coupling.", "The remaining notes are on the crystal's structure and ground state.", "r²SCAN can give a metal moments that are too large, or that the real one lacks, and can choose the wrong order."], "structure": {"cell": {"a": 2.717, "c": 19.456}, "sites": [["Co", "2a", 0, 0, 0], ["Pd", "4e", 0, 0, 0.1977], ["Pt", "4e", 0, 0, 0.4081]], "relaxed_in": "r²SCAN", "starting_structure": "a calculated one from the Alexandria database", "slab": {"atoms": 10, "thickness_A": 19.5, "surface_cell": {"a": 2.72, "b": 2.72, "gamma": 90.0}}}, "values": {"surface_energy_J_per_m2": 1.76, "work_function_eV": 5.09, "tensile_surface_stress_averaged_over_directions_N_per_m": 1.8, "outer_atoms_move_out_from_slab_middle_A": {"Pd": -0.04}, "moment_within_spheres_of_topmost_atoms_μB": {"Pt": 0.37, "Co": 2.27}, "their_moment_within_spheres_in_the_crystal_μB": {"Pt": 0.37, "Co": 2.29}}, "ground_state": {"method": "r²SCAN", "program": "dft", "energy_above_hull_meV_per_atom": 0, "magnetic_order": "ferromagnetic"}, "run_times": {"this_property": ["The learned potential PET-OMat, first guess at the structure, which DFT may not use (5 atoms): 11 s on 4 vCPUs (AMD EPYC).", "The learned potential PET-OMat, screening and relaxations of candidate slabs, 4 runs (at most 96 atoms): from 22 s (1 face) to 3.8 min (14 faces) on 16 vCPUs (AMD EPYC), summing to 5.3 min.", "r²SCAN relaxation in a fixed cell, 5 runs (spin-polarised, cell with vacuum): from 24 s (10 atoms, 196 k-points, 4 steps) to 7.1 min (50 atoms, 28 k-points, 6 steps) on 16 vCPUs (Intel Xeon), summing to 26 min.", "r²SCAN single point, 9 runs (spin-polarised): from 21 s (10 atoms, 400 k-points, cell with vacuum) to 5.1 min (20 atoms, 120 k-points, cell with vacuum) on 16 vCPUs, summing to 18 min.", "r²SCAN single point (5 atoms, 2,800 k-points, spin-polarised): 3.0 min on 4 vCPUs (Intel Xeon).", "Together these used 13 vCPU-hours.", "These runs were for 5 cuts of its faces together."]}}